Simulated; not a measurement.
{"film": "amorphous In–Ga–Zn oxide (In:Ga:Zn = 2:1:1)", "atoms_in_a_cell": {"In": 36, "Ga": 18, "Zn": 18, "O": 99}, "method": "Plane-wave PAW calculations in our DFT code, on periodic amorphous cells of about 72 metal atoms, which a learned potential quenched and r²SCAN relaxed. The other methods are single points there, and the nuclei are at rest. DD-PBE0 has 1/ε∞ of exact exchange, and HISS is a double range-separated hybrid. DD-RSH-CAM has Thomas and Fermi's range here, counting the d shells, which isn't fitted to ε(q) as the published method's is. In the gaps that share is 0.267 and that range 1.28 Å⁻¹, while for ε∞ DD-PBE0's share is 1.11 over r²SCAN's ε∞ of the cell. The structures are from the one k-point (¼, ¼, ¼), and the levels and masses from a 2×2×2 mesh that includes Γ. Permittivities are by perturbation theory, with the field on a shifted 2×2×2 mesh. The middle of the smooth cutoff is at 540 eV, or 510 in the hybrids and 570 in TASK, and the ageing's trials were at 330.", "film's_making": "The film is modelled by 8 cubic, periodic and stoichiometric cells of 171 atoms, with no surface and no hydrogen of their own. A learned potential cooled each from a melt, at 10 K/ps from 1,900 to 700 K, at no pressure. r²SCAN relaxed the cells to zero pressure, though a cube keeps a shear stress of about 1 GPa, and aged them: it put a vacancy (neutral, and +2) or a proton at each O, or a hydride beside each metal atom, relaxed, undid that and relaxed again, and kept any form that was over 0.04 eV lower with no O–O or metal–metal bond. A wider search can still find lower ones. A sputtered or ALD film isn't made so, and its structure may differ.", "definitions": "The gap is from the highest filled level to the lowest empty one. The former is a localised tail state, so it isn't a Tauc gap. An edge's zero is the electrostatic potential within 0.5 Å of the O nuclei, less the free atom's, as a mean. It depends on the PAW datasets, so only changes between films in one method mean anything. Those aren't band offsets, since the zero moves with O's neighbours, as a core level does. The mass is the mean of three at the conduction band's minimum, with no carriers. The ions' part is harmonic and at fixed strain, and one soft mode can raise it greatly, so a film's is its cells' median. A metal atom is bonded to each O within 2.65 Å for In, 2.4 for Ga and 2.5 for Zn. The number of atoms that a state is spread over is the inverse of the sum of their shares' squares. Bragg strength is the mean of the three largest |⟨exp(ik·r)⟩|², and crystal-like atoms are counted by Steinhardt's q₆, each for the more ordered of the cations and the anions. A cell that passed 0.35 or 25% was dropped.", "known_errors": "In one cell of InGaZnO₄, Γ alone gave gaps within 0.05 eV (1.1%) of this mesh's in r²SCAN, TASK, HSE06, PBE0, DD-RSH-CAM and G₀W₀, and finer meshes raised r²SCAN's ε∞ by 0.4%. G₀W₀'s gap there, at Γ, was 21% wider from HSE06 than from r²SCAN. Before any ageing, eight cells of InGaZnO₄ that were three times as large had mean gaps at Γ 11 ± 4% narrower in r²SCAN and 7 ± 2% in HSE06 than eight of this size (with standard errors). So the gap isn't converged in size, probably since a larger cell holds a deeper tail state. In r²SCAN those cells were 1.3 ± 0.8% denser, and their mean bonds 0.1 to 0.2% longer. For ten cells drawn at random across the films, r²SCAN in VASP (at 600 eV, with its own PAW datasets) gave gaps at Γ 1.2 to 2.7% narrower than our DFT code's, and pressures of 0.8 to 1.1 GPa, which our DFT code's stiffnesses turn into 0.8 to 1.2% more volume. With harder datasets, at 750 eV and Γ alone, one of them had −0.6 GPa.", "lab_check": "Against measured films, r²SCAN's densities of InGaZnO₄, In₂O₃ and Ga₂O₃ were 2.3% off and the peaks of six bond lengths 0.9% (root mean squares), within our bars of 5 and 2%. Ten measured gaps, of eight compositions from In:Ga:Zn 1:0:1 to Ga₂O₃, were compared with the nearest of ours. On average HSE06's were 21% too narrow, which misses our bar of 15%, r²SCAN's 56%, TASK's 25% and those of G₀W₀ on r²SCAN 6%, while HISS's were 8% too wide, DD-PBE0's 9% and DD-RSH-CAM's 34%. A measured gap is an extrapolated onset, which leaves out the tail states that set these. HSE06's changes with composition were off by 18% of the measured changes (0.14 eV), within our bar of 50%. With no bar set, for InGaZnO₄ and Ga₂O₃ the root of DD-PBE0's ε∞ was 3 to 5% under the refractive index at 620 to 980 nm, and that ε∞ with the ions' part was 1 and 10% over the static permittivity. The masses and edges weren't checked.", "cell": 4, "structure_in_r²SCAN": {"cube's_side_Å": 12.996, "positions_Å": ["In 0.852 6.724 12.994", "In 2.079 4.622 5.907", "In 7.348 8.598 0.505", "In 8.861 0.737 9.341", "In 0.503 11.550 5.782", "In 11.525 0.915 11.759", "In 9.252 3.141 6.373", "In 1.132 1.898 3.402", "In 0.795 3.588 11.032", "In 1.036 6.014 8.773", "In 6.607 10.778 10.647", "In 10.479 6.467 0.405", "In 6.036 5.051 6.459", "In 10.983 11.167 9.024", "In 3.576 3.041 8.618", "In 2.079 11.778 2.714", "In 4.277 1.210 1.942", "In 1.142 10.384 8.618", "In 9.832 8.312 2.957", "In 3.986 2.514 11.741", "In 0.906 0.572 9.156", "In 1.383 0.508 12.810", "In 7.444 2.043 3.501", "In 0.147 6.358 3.182", "In 11.566 9.068 5.834", "In 7.074 1.069 12.587", "In 5.333 9.486 2.773", "In 12.764 9.409 2.586", "In 12.082 3.549 0.969", "In 5.550 8.386 5.902", "In 1.052 10.165 12.035", "In 5.883 1.604 6.723", "In 1.636 7.853 5.872", "In 9.623 11.362 12.186", "In 4.303 11.406 7.364", "In 4.828 6.700 1.120", "Ga 10.828 1.805 3.865", "Ga 8.777 8.393 10.739", "Ga 4.201 8.772 11.707", "Ga 11.353 3.143 8.721", "Ga 9.604 3.353 11.292", "Ga 11.760 8.570 10.835", "Ga 7.210 6.143 3.345", "Ga 2.546 9.056 1.440", "Ga 3.638 8.392 8.805", "Ga 6.821 11.781 4.922", "Ga 10.147 4.899 3.556", "Ga 11.370 5.732 10.533", "Ga 11.792 5.531 6.192", "Ga 2.896 0.441 5.511", "Ga 9.759 0.737 1.198", "Ga 7.334 5.539 11.829", "Ga 7.232 7.973 8.340", "Ga 3.141 5.442 11.515", "Zn 4.174 3.692 3.758", "Zn 12.803 2.031 6.259", "Zn 3.643 6.580 3.848", "Zn 4.178 11.671 0.147", "Zn 8.551 5.280 8.764", "Zn 5.810 0.381 9.572", "Zn 10.217 11.508 3.785", "Zn 8.840 7.036 5.809", "Zn 5.919 3.908 1.350", "Zn 2.528 4.431 1.380", "Zn 6.667 3.030 9.572", "Zn 10.248 12.659 6.297", "Zn 7.076 12.024 1.829", "Zn 3.433 11.478 10.351", "Zn 8.754 3.774 1.199", "Zn 10.564 7.731 8.313", "Zn 5.354 5.889 9.593", "Zn 8.897 10.032 6.400", "O 0.456 6.078 6.717", "O 8.882 4.689 12.471", "O 10.425 4.713 1.746", "O 2.297 4.470 7.945", "O 8.655 11.570 5.249", "O 2.789 2.865 2.563", "O 5.579 12.841 0.840", "O 6.404 6.513 4.996", "O 12.168 2.449 2.805", "O 7.341 2.478 5.535", "O 4.199 5.204 2.446", "O 2.745 11.674 6.058", "O 10.493 9.569 7.629", "O 11.004 12.533 0.275", "O 2.111 2.219 10.044", "O 0.263 0.004 11.083", "O 11.731 5.275 4.363", "O 10.948 1.372 5.642", "O 12.879 8.147 4.485", "O 5.885 6.741 7.926", "O 10.397 2.283 0.150", "O 2.697 9.649 9.818", "O 9.565 3.216 4.144", "O 8.169 2.227 10.960", "O 4.173 4.607 5.401", "O 2.987 6.265 0.135", "O 1.833 6.094 4.405", "O 7.398 4.500 2.540", "O 9.010 6.322 3.920", "O 3.310 0.314 3.673", "O 11.172 4.010 6.965", "O 4.929 2.002 9.998", "O 10.239 12.588 10.558", "O 2.532 3.833 12.403", "O 0.912 3.151 5.119", "O 1.076 10.409 1.207", "O 4.719 9.347 7.633", "O 10.708 6.973 6.555", "O 10.040 0.373 3.012", "O 5.791 12.510 6.292", "O 8.820 7.240 9.047", "O 7.051 1.360 8.441", "O 0.614 5.038 1.499", "O 9.652 8.821 4.925", "O 7.419 9.274 9.573", "O 12.791 8.416 12.341", "O 1.151 7.829 1.872", "O 7.586 7.338 11.716", "O 2.450 11.739 12.078", "O 2.288 7.514 7.972", "O 5.697 2.564 12.941", "O 6.861 12.968 3.518", "O 1.442 5.866 10.899", "O 3.329 1.064 0.076", "O 11.423 11.275 5.395", "O 1.100 0.392 1.876", "O 3.663 7.885 5.287", "O 11.541 7.341 2.095", "O 3.794 8.102 2.475", "O 0.917 10.656 3.924", "O 4.809 10.539 11.617", "O 7.090 10.141 1.931", "O 8.187 1.967 1.544", "O 7.221 12.743 10.844", "O 2.588 8.809 12.575", "O 5.899 5.318 12.939", "O 2.432 12.169 8.804", "O 10.368 7.262 11.420", "O 12.722 1.947 8.163", "O 9.495 12.229 7.976", "O 0.993 0.569 5.250", "O 6.461 7.472 2.354", "O 3.701 10.668 1.847", "O 11.121 2.519 10.545", "O 4.142 4.582 10.289", "O 7.604 8.531 6.636", "O 12.813 10.095 10.239", "O 10.251 9.704 10.564", "O 7.037 4.914 10.074", "O 9.972 4.684 9.911", "O 3.738 1.559 6.735", "O 0.595 9.543 6.760", "O 11.996 5.295 12.300", "O 12.087 7.211 9.485", "O 5.882 10.136 4.691", "O 8.217 5.043 6.856", "O 8.119 9.955 12.032", "O 12.766 11.945 8.028", "O 9.003 7.642 1.222", "O 12.593 4.515 9.537", "O 9.657 2.362 8.254", "O 10.804 10.142 2.568", "O 5.312 8.431 0.112", "O 5.538 3.544 7.809", "O 5.146 11.669 9.237", "O 0.159 2.334 12.606", "O 5.502 2.573 2.899", "O 4.388 7.542 10.313", "O 8.399 12.623 0.452"], "greatest_shear_stress_from_being_held_cubic_GPa": 1.4}, "network_in_r²SCAN": {"percent_of_atoms_by_their_number_of_bonds": {"In": {"5": 44, "6": 56}, "Ga": {"4": 61, "5": 28, "6": 11}, "Zn": {"4": 67, "5": 33}, "O": {"3": 39, "4": 59, "5": 2}}, "bonds'_quartiles_Å": {"In–O": [2.105, 2.16, 2.23], "Ga–O": [1.845, 1.879, 1.943], "Zn–O": [1.954, 2.002, 2.053]}, "percent_of_linked_polyhedra_that_share": {"a corner": 77, "an edge": 23, "a face": 1}, "radius_of_a_cell's_widest_void_to_the_nuclei_Å": 2.5, "Bragg_strength": 0.2, "percent_of_crystal-like_atoms": 4, "mean_Bader_charges_e": {"In": 1.94, "Ga": 1.94, "Zn": 1.31, "O": -1.3}}, "edge_states_in_HSE06": {"highest_filled": {"atoms_that_it_is_spread_over": 19, "percent_on": {"In": 3, "Ga": 1, "Zn": 11, "O": 85}}, "lowest_empty": {"atoms_that_it_is_spread_over": 152, "percent_on": {"In": 31, "Ga": 8, "Zn": 10, "O": 51}}}, "warnings_on_these_values": ["permittivities: soft_polar_mode"], "values": {"gap, in eV": {"r²SCAN": 1.24, "TASK": 2.19, "HSE06": 2.34, "HISS": 3.27, "DD-PBE0": 3.2, "DD-RSH-CAM": 4.02, "G₀W₀ on r²SCAN": 2.73}, "valence edge against a reference at the O atoms, in eV": {"r²SCAN": -10.25, "TASK": -10.78, "HSE06": -11.08, "HISS": -12.11, "DD-PBE0": -11.62, "DD-RSH-CAM": -12.47}, "conduction edge against a reference at the O atoms, in eV": {"r²SCAN": -9.01, "TASK": -8.59, "HSE06": -8.74, "HISS": -8.85, "DD-PBE0": -8.42, "DD-RSH-CAM": -8.45}, "electron's effective mass, in m₀": {"r²SCAN": 0.218, "TASK": 0.271, "HSE06": 0.242}, "optical permittivity ε∞": {"r²SCAN": 4.21, "DD-PBE0": 3.81}, "ions' part of the static permittivity": {"r²SCAN": 9.8}, "density, in g/cm³": {"r²SCAN": 6.17}, "mean In–O bond, in Å": {"r²SCAN": 2.189}, "mean Ga–O bond, in Å": {"r²SCAN": 1.908}, "mean Zn–O bond, in Å": {"r²SCAN": 2.023}, "mean number of bonds of In": {"r²SCAN": 5.56}, "mean number of bonds of Ga": {"r²SCAN": 4.5}, "mean number of bonds of Zn": {"r²SCAN": 4.33}, "mean number of bonds of O": {"r²SCAN": 3.63}}, "ageing_in_r²SCAN": {"trials": 369, "of_which_lowered_the_cell": 0, "lower_forms_taken": 0, "each_cell's_fall_in_energy_eV": [0.0], "like_trials_afterwards_at_random_sites": 24, "falls_of_over_0.04_eV_in_those": []}, "note_on_the_runs": "A run of the ageing, or of its test, holds dozens to hundreds of relaxations, of which only the longest gives the steps and atoms below. A figure in a warning there is one run's.", "run_times": ["anneals by molecular dynamics, and relaxations with a learned potential, and not DFT, 7 runs (171 atoms): 123 to 1,201 s each on one shared H100.", "r²SCAN relaxation of the atoms and the volume, in our DFT code (171 atoms): 11 s on one H200.", "r²SCAN relaxations that age the cell, in our DFT code, 2 runs (170 atoms): 203 to 1,218 s each on one H200.", "permittivities by perturbation theory, in r²SCAN and then DD-PBE0, in our DFT code (171 atoms): 191 s on one H200.", "single points in r²SCAN, TASK, HSE06, HISS, DD-PBE0, DD-RSH-CAM, with the search for lower states, in our DFT code (171 atoms): 197 s on one H200.", "G₀W₀ on r²SCAN, in our DFT code (171 atoms): 49 s on one H200.", "effective masses by perturbation theory, in r²SCAN, TASK and HSE06, in our DFT code (171 atoms): 31 s on one H200.", "r²SCAN relaxations that test the cell's ageing, in our DFT code (170 atoms): 121 s on one H200."]}